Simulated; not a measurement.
{"formula": "YTi2Ga2", "space_group": "I4/mmm", "property": "relaxed structure and formation energy", "method": {"name": "r²SCAN", "program": "dft", "known_error": "On alloys and other crystals with few anions or none in our tests, it missed measured formation enthalpies by 0.05 eV per atom and volumes by 1.5% on average. Its competing phases and elements may have used any of our builds. Put on one zero, their energies agreed within 0.13 meV per atom in nine of ten, but about one magnetic run in fifty ended in another state."}, "notes": ["A learned potential took the relaxation's first steps, and DFT finished it. No distortion of lower symmetry was looked for, except any that an order of spins or orbitals brings, so the crystal may be unstable against one.", "The hull is built from a list of measured and predicted phases of these elements, in the same method. Most of those were relaxed by a learned potential and then loosely by DFT, which in a few left the potential's cell as it was.", "In our tests the cohesive energies of 22 transition metals missed by 0.4 eV per atom on average, and a compound carries its elements' errors in proportion.", "The states at the Fermi level are averaged over about 0.1 eV.", "The formation energy is relative to hcp Y (ferromagnetic in r²SCAN, unlike the real metal; the moments lower that metal by about 40 meV per Y atom), ω-Ti (lower in r²SCAN than its usual form) and α-Ga.", "Our list of phases has no other structure of this formula, so none was compared.", "r²SCAN can give a metal moments that are too large, or that the real one lacks, and can choose the wrong order."], "caution": "Some of these results are doubtful; see the notes after them.", "values": {"formation_energy_eV_per_atom": -0.519, "energy_above_hull_meV_per_atom": 63, "cohesive_energy_eV_per_atom": 4.35, "band_gap_eV": 0.0, "states_at_fermi_level_per_eV_per_atom": 0.76, "unenhanced_sommerfeld_coefficient_mJ_per_K2_per_mol_of_atoms": 1.8, "density_g_per_cm3": 5.47, "volume_Å3_per_atom": 19.67, "magnetic_order": "antiferromagnetic", "kind_of_order_is_decided_in_this_method": false, "net_moment_μB_per_formula_unit": 0.0, "dimensions_of_bonding": 3, "is_polar": false, "nearest_neighbours_Å": {"Ga–Ga": 2.48, "Ti–Ga": 2.69, "Y–Ga": 3.11}, "neighbours": {"Y": "8 Ga at 3.11 Å and 8 Ti at 3.63 Å", "Ti": "4 Ga at 2.69 Å, 4 Ti at 2.85 Å and 4 Y at 3.63 Å", "Ga": "1 Ga at 2.48 Å, 4 Ti at 2.69 Å and 4 Y at 3.11 Å"}, "lowest_mixture_of_other_formulas": [{"formula": "Ti2Ga", "space_group": "P6_3/mmc", "share_of_atoms": 0.6, "formation_energy_eV_per_atom": -0.46, "structure_is_from": "the Materials Project"}, {"formula": "YGa", "space_group": "Cmcm", "share_of_atoms": 0.4, "formation_energy_eV_per_atom": -0.764, "structure_is_from": "the Materials Project"}], "energy_above_that_mixture_meV_per_atom": 63}, "structure": {"cell": {"a": 4.035, "c": 12.081}, "sites": [["Y", "2a", 0, 0, 0], ["Ti", "4d", 0, 0.5, 0.25], ["Ga", "4e", 0, 0, 0.3976]], "relaxed_in": "r²SCAN", "before_relaxation": {"source": "a calculated one from the Alexandria database", "space_group": "I4/mmm", "cell": {"a": 4.043, "c": 12.102}, "sites": [["Y", "2a", 0, 0, 0], ["Ti", "4d", 0, 0.5, 0.25], ["Ga", "4e", 0, 0, 0.3969]]}}, "notes_on_the_results": {"notes": ["The magnetic order is undecided, since the lowest states are too close to rank with confidence."]}, "run_times": {"relaxation_and_ground_state": ["The learned potential PET-MAD, first guess at the structure, which DFT may not use (5 atoms): 10 s on 4 vCPUs (AMD EPYC).", "r²SCAN single point, 12 runs: from 5 s (5 atoms, 288 k-points, light settings) to 28 s (10 atoms, 432 k-points, spin-polarised) on 4 vCPUs (AMD EPYC), summing to 3.0 min.", "r²SCAN single point, 2 runs (20 atoms, 108 k-points, spin-polarised, light settings): 11 to 15 s each on 16 vCPUs (AMD EPYC).", "r²SCAN relaxation (5 atoms, 400 k-points, spin-polarised, 5 steps): 15 s on 4 vCPUs (AMD EPYC).", "r²SCAN relaxation (10 atoms, 243 k-points, spin-polarised, 4 steps): 12 s on 16 vCPUs (AMD EPYC).", "r²SCAN single point, 2 runs (spin-polarised, light settings): 44 s (5 atoms, 288 k-points) and 67 s (10 atoms, 144 k-points) on 4 vCPUs (AMD EPYC).", "r²SCAN single point with band energies (10 atoms, 432 k-points, bands at 115 k-points, spin-polarised): 18 s on 16 vCPUs (AMD EPYC).", "Together these used 36 vCPU-minutes."]}}